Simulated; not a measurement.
{"formula": "Cs2SiF6", "space_group": "Fm-3m", "property": "lattice thermal conductivity", "of": {"temperature_K": 600}, "method": {"name": "the phonons' Boltzmann equation with three-phonon, four-phonon and isotope scattering, and wave-like tunnelling between branches, on forces from r²SCAN", "program": "Our DFT code, phono3py 4.13 and FourPhonon 1.3, with our own scripts for the force constants", "known_error": "In our tests near 300 K, some in PBEsol, crystals that were too anharmonic for this method or had imaginary modes came out at 0.3 to 4 times the measured value."}, "notes": ["Wavevectors q are in the reciprocal axes of the conventional cell.", "The remaining notes are on the crystal's structure and ground state.", "The gap of a halide in r²SCAN is typically 25 to 35% too narrow, by our tests."], "caution": "Some of these results are doubtful; see the notes after them.", "structure": {"cell": {"a": 8.885}, "sites": [["Cs", "8c", 0.25, 0.25, 0.25], ["Si", "4a", 0, 0, 0], ["F", "24e", 0.1913, 0, 0]], "relaxed_in": "r²SCAN", "starting_structure": "a measured one from the Crystallography Open Database"}, "values": {"conductivity_W_per_m_K": null}, "ground_state": {"method": "r²SCAN", "program": "our DFT code", "energy_above_hull_meV_per_atom": 0, "magnetic_order": "none"}, "notes_on_the_results": {"notes": ["The conductivity isn't settled, since at 600 K the calculated widths of its phonons are on average 30.7% of their frequencies, counting none as over 100%, and we trust this perturbation theory only up to 8%. Without four-phonon scattering, whose calculated rates are unsure once they are so high, the mean width would be 2.9%. The fitted force constants give no imaginary phonon.", "The solution itself came to 0.94 W/(m K), as a mean over directions. That and the figures below may be far off, and count as no values. In our tests, crystals that were too anharmonic mostly came out at 0.4 to 0.9 times their measured conductivities, but CuI at 4 times. The force constants were fitted to the forces in 56 randomly displaced supercells, with Born charges found by perturbation theory in our DFT code with r²SCAN.", "The heat capacity is 1.99 MJ/(m³ K). In displacements as large as classical thermal motion's, the cubic forces are 23% of the harmonic ones. The strongest bonds set that figure, which says little of a loosely held atom. Over all the modes, most of which carry little heat, the phonons' widths are on average 30.7% of their frequencies, and would be 2.9% without four-phonon scattering. Four-phonon collisions make 29% of the scattering of those that carry the heat.", "Half of the heat is carried by phonons below 23 cm⁻¹, and nine tenths below 64, in a spectrum that reaches 771 and whose widest gap runs from 483 to 638. Half is carried by free paths of over 7.0 nm, in modes that hold 0.74% of the heat capacity. Half is carried by phonons that are faster than 1.4 km/s, and half by those that live longer than 3.9 ps. These medians follow whichever modes still carry the heat, so more scattering can raise them.", "By frequency, in steps of 10 cm⁻¹ from zero, the shares of the heat are 14, 31, 13, 13, 12, 6, 4 and 4%, with 5% above 80. By branch, counted from the lowest at each wavevector, the first 6 carry 32, 28, 26, 1, 3 and 5%, and the other 21 together 4%.", "These are the 8 modes with the largest shares of the heat on this mesh of 1,331 wavevectors, each with its number of equivalent wavevectors, its frequency, speed and lifetime, and their joint share: branch 3 at q = (1/11, 1/11, 1/11), ×8, 16 cm⁻¹, 2.8 km/s, 18 ps, 7.4%; branch 2 at q = (1/11, 1/11, 1/11), ×8, 8 cm⁻¹, 1.4 km/s, 53 ps, 5.3%; branch 1 at q = (1/11, 1/11, 1/11), ×8, 8 cm⁻¹, 1.4 km/s, 53 ps, 5.3%; branch 1 at q = (2/11, 2/11, 0), ×12, 13 cm⁻¹, 1.3 km/s, 44 ps, 5.0%; branch 3 at q = (2/11, 0, 0), ×6, 19 cm⁻¹, 2.7 km/s, 16 ps, 4.5%; branch 2 at q = (3/11, 1/11, 1/11), ×24, 16 cm⁻¹, 1.5 km/s, 14 ps, 3.6%; branch 1 at q = (3/11, 1/11, 1/11), ×24, 16 cm⁻¹, 1.4 km/s, 12 ps, 2.6%; branch 1 at q = (3/11, 3/11, 1/11), ×24, 20 cm⁻¹, 1.3 km/s, 14 ps, 2.5%. The modes nearest Γ also stand for the longer waves that the mesh misses, so their shares, and those of the lowest frequencies, depend on the mesh. The four-phonon rates are sampled at random, so the lifetime and share of a mode that is scattered mostly that way can be far off.", "It would be 83% higher without four-phonon scattering, the same with one isotope of each element, and the same by relaxation times. The rise without four-phonon scattering is more than those collisions' share suggests, partly since it rests on modes with little other scattering, which are sampled coarsely. Tunnelling between modes gives 50% of it, or 0.47 W/(m K), which is left out of the shares of the heat above. Our own correction for the longest sound waves, which phono3py's mesh samples poorly, gives 7% of the conductivity. In grains of 100 nm, whose walls scatter every phonon, it is 0.86 W/(m K), or 91% as much. Of the heat in those grains, tunnelling aside, half is carried below 30 cm⁻¹ and nine tenths below 70, and the lowest three branches carry 84%. Tunnelling isn't calculated again for the mean values without four-phonon scattering, with one isotope of each element and in grains, but is held at 0.47 W/(m K).", "By the fitted force constants, the lowest optical mode at Γ is 66 cm⁻¹, with 100% of its kinetic energy on Cs; and the lowest mode of the waves that double the cell, at L, is 33 cm⁻¹, moving the atoms mostly across the wavevector, with 65% of its kinetic energy on Cs and 28% on F. Under 40 cm⁻¹ the fit can be off by tens of cm⁻¹, and can hide a weak instability.", "At 600 K its phonons are strongly damped. Heat then also shifts their frequencies, which is left out, and can change the value by a third or more.", "A separate calculation of its harmonic spectrum, by frozen waves, found no imaginary mode at its own wavevectors.", "The remaining notes are on the crystal's structure and ground state.", "Only estimates put some other structures of this formula higher, so one may still be lower. They rest partly on a stored DFT result in VASP's r²SCAN, shifted by a fit to the scale of our DFT code's r²SCAN, and partly on a structure that a learned potential relaxed, and DFT didn't."]}, "run_times": {"this_property": ["Drawing of randomly displaced supercells: 1 s on 4 vCPUs (AMD EPYC).", "Our DFT code, r²SCAN single point, 48 runs: from 9 s (27 atoms, 2×2×2 k-mesh) to 22 s (36 atoms, 2×2×2 k-mesh) on 4 vCPUs (AMD EPYC), summing to 13 min.", "Our DFT code, r²SCAN single point, 12 runs (45 atoms): from 7 s (2×2×2 k-mesh) to 18 s (12 k-points) on 16 vCPUs (AMD EPYC), summing to 2.2 min.", "Our DFT code, r²SCAN DFPT permittivity and Born charges with their ground state (9 atoms, 4×4×4 k-mesh, further k-points of its own for the field's response): 13 s on 4 vCPUs (AMD EPYC).", "phono3py and FourPhonon, phonon Boltzmann transport with three-phonon scattering and randomly sampled four-phonon processes, after a fit of force constants to given forces (9 atoms, 1,331 three-phonon q-points): 60 s on 16 vCPUs (AMD EPYC).", "Together these used 1.7 vCPU-hours."]}}